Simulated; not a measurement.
{"formula": "Y6IO12", "space_group": "R-3", "property": "Bader charges", "method": {"name": "r²SCAN, with Bader's analysis of the density", "program": "our DFT code", "known_error": "In our tests on over 100 crystals, our DFT code's and VASP's mean charges of an element differed by 0.01 e in the median, and by about 0.3 e at most, in perchlorates, where our DFT code's match a calculation with all the electrons."}, "notes": ["Sites are numbered by element in the order of the structure's list, and are given only where an element's atoms differ by 0.05 e or more.", "A Bader charge is not an oxidation state: in a salt it's usually smaller, and in an alloy it also counts how the atoms share the space.", "Our own script averages the atoms' charges, and gives any maximum of the density on a bond between two like atoms of a non-metal or metalloid to those atoms.", "Electrons between the atoms, as in an electride, count as an atom's unless the density has a maximum there.", "The values leave out spin–orbit coupling.", "The remaining notes are on the crystal's structure and ground state.", "Without a U, r²SCAN can turn an insulating oxide or halide with moments into a metal.", "r²SCAN can give a metal moments that are too large, or that the real one lacks, and can choose the wrong order."], "caution": "The crystal's structure or ground state is in some doubt; see the notes after the results.", "values": {"mean_charges_e": {"Y": 2.24, "I": 2.95, "O": -1.37}, "charges_of_unlike_sites_e": {"O1": -1.45, "O2": -1.28}, "mean_basin_volumes_Å3": {"Y": 12.5, "I": 11.3, "O": 14.6}}, "structure": {"cell": {"a": 9.841, "c": 9.377}, "sites": [["Y", "18f", 0.0402, 0.2524, 0.6429], ["I", "3a", 0, 0, 0], ["O", "18f", 0.0313, 0.2231, 0.4002], ["O", "18f", 0.0414, 0.1915, 0.888]], "relaxed_in": "r²SCAN", "starting_structure": "a calculated one from the Alexandria database"}, "ground_state": {"method": "r²SCAN", "program": "our DFT code", "energy_above_hull_meV_per_atom": 14, "magnetic_order": "ferromagnetic", "kind_of_order_is_decided_in_this_method": false}, "notes_on_the_results": {"notes": ["The remaining notes are on the crystal's structure and ground state.", "The magnetic order is undecided, since a rougher run with opposed spins, which are slight within the atomic spheres, ended near or below parallel spins and wasn't followed up."]}, "run_times": {"this_property": ["Our DFT code, r²SCAN single point with Bader charges (19 atoms, 325 k-points, spin-polarised): 24 s on 16 vCPUs (AMD EPYC)."]}}